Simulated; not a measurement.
{"material": "amorphous Si₄₉Al₃₂P₁₉ oxide", "nominal_atomic_percent": {"Al": 10.9, "O": 65.93, "P": 6.47, "Si": 16.7}, "how_its_cells_were_made": "The learned potential PET-MAD-S 1.6 cooled 6 melts of about 102 atoms (starting temperature 4000 to 4400 K) at 89 to 98 K/ps, with its pressure corrected to DFT's, to 45% of their starting temperature, and then to 300 K in a few ps. VASP, in r²SCAN+rVV10 without spin, then relaxed each glass's atoms and volume at 0 K. Springs kept the hot anions from pairing. So fast a quench leaves more disorder than a real glass has, and the composition may really crystallise or unmix.", "cell": "Number 5 of 6. One cell's values scatter about the glass's.", "atoms_in_the_cell": {"Al": 10, "O": 64, "P": 6, "Si": 17}, "structure": {"method": "A learned potential's quench, last relaxed in r²SCAN+rVV10 by our DFT code.", "cubic_cell_side_angstrom": 11.158, "positions_angstrom": {"Al": [[7.03, 7.0, 3.15], [3.48, 3.51, 8.83], [8.93, 10.76, 1.91], [1.29, 1.25, 8.14], [6.95, 6.36, 9.39], [2.45, 6.53, 2.12], [3.52, 0.88, 2.71], [10.57, 1.19, 5.83], [4.48, 1.06, 8.89], [9.81, 10.32, 8.04]], "O": [[6.45, 8.06, 1.95], [4.23, 0.29, 10.44], [1.41, 6.05, 9.15], [5.13, 3.66, 0.97], [10.51, 5.38, 4.33], [10.54, 9.9, 9.56], [7.9, 10.91, 3.37], [4.06, 5.78, 2.27], [5.51, 0.11, 7.93], [2.09, 10.84, 2.68], [1.95, 8.24, 2.18], [1.28, 2.14, 6.54], [10.56, 3.05, 5.36], [6.06, 6.55, 7.77], [3.66, 7.29, 8.66], [7.04, 2.41, 11.02], [6.51, 5.17, 2.64], [8.59, 6.29, 2.68], [0.05, 4.56, 10.65], [10.51, 6.42, 7.35], [0.44, 7.48, 5.28], [5.01, 2.75, 9.52], [6.27, 8.94, 6.86], [8.36, 9.53, 0.87], [10.53, 10.48, 2.45], [10.69, 0.58, 7.44], [1.77, 3.02, 4.11], [0.55, 2.28, 9.33], [8.45, 3.89, 3.91], [3.62, 9.56, 0.81], [4.83, 0.33, 1.7], [5.32, 2.75, 5.99], [9.36, 2.74, 10.42], [3.92, 4.78, 7.73], [0.4, 0.32, 4.7], [8.48, 3.82, 1.31], [10.15, 4.09, 8.28], [0.93, 4.09, 1.94], [8.48, 5.91, 8.65], [5.96, 9.88, 0.08], [8.85, 1.17, 5.22], [6.67, 1.8, 4.03], [4.24, 1.19, 4.26], [1.95, 6.18, 0.53], [8.09, 10.61, 7.92], [3.06, 1.89, 8.29], [6.36, 4.92, 10.14], [8.79, 1.29, 1.24], [1.27, 4.89, 5.92], [4.87, 3.47, 3.57], [0.39, 1.72, 2.49], [6.75, 11.05, 5.6], [8.84, 4.85, 6.37], [1.74, 8.54, 10.04], [1.15, 10.36, 0.38], [1.74, 10.91, 8.92], [1.88, 6.0, 3.64], [1.38, 8.08, 7.54], [2.76, 2.28, 2.02], [4.44, 7.0, 6.12], [2.67, 4.07, 10.23], [7.09, 7.66, 10.49], [10.08, 9.0, 6.9], [6.78, 7.18, 4.89]], "P": [[1.45, 2.88, 2.56], [8.45, 2.52, 0.46], [4.68, 10.61, 0.44], [9.49, 5.36, 7.71], [7.6, 0.63, 4.57], [5.22, 2.33, 4.6]], "Si": [[8.13, 4.78, 2.59], [0.94, 9.98, 9.94], [6.69, 10.49, 7.19], [10.7, 3.39, 9.71], [5.99, 7.51, 6.24], [1.57, 5.19, 10.54], [2.05, 7.49, 8.88], [9.56, 4.31, 4.99], [7.04, 8.68, 0.58], [1.1, 3.34, 5.55], [4.99, 4.53, 2.32], [0.81, 6.01, 4.75], [11.15, 7.87, 6.77], [2.09, 9.6, 1.44], [0.49, 0.2, 3.13], [5.84, 3.52, 10.68], [4.35, 6.28, 7.6]]}}, "density": {"method": "The volume that VASP's r²SCAN+rVV10 gave after the learned potential's quench.", "known_error": "It was 4% from the measured density (root mean square) in 45 oxide glasses and dense films.", "g_per_cm3": 2.34}, "thermal_conductivity": {"method": "Calculated by the harmonic theory of Allen and Feldman, in r²SCAN+rVV10 without spin, by our plane-wave PAW DFT code. That relaxed the cell's atoms again at its volume, to 0.003 eV/Å, and found its force constants by perturbation theory, at 500 eV and Γ. They were interpolated to 4×4×4 wavevectors, with the long-ranged forces of the Born charges. A mode's diffusivity sums its couplings to the others by the heat flux, and we gave that sum's delta function a Gaussian's standard deviation of 1.5 meV, which is four spacings of the lower half of the modes. The modes have Bose–Einstein statistics, and the structure is frozen at every temperature. Anharmonicity, the long free paths of sound waves, any electrons' heat and a film's interfaces are left out.", "known_error": "It usually reads low, and it failed its check on films. For about 55 bulk oxide glasses at room temperature, it gave a median 0.8 of the measured value, and 0.65 to 1.1 for eight in ten. About a quarter of those were measured as diffusivities, which we multiplied by our own heat capacities. For 19 oxide and nitride films the median was 0.8 too, but that range was 0.5 to 1.6, and it predicted the changes between one laboratory's films no better than assuming none. In–Zn and In–Ga–Zn oxides read 0.45 to 0.75, and no oxide of Hf or Zr could be checked. Other temperatures are nearly unchecked, and the cold values can be much lower still, as Si₃N₄'s was at 100 K.", "at_300_k_w_per_m_k": 0.888, "along_x_y_and_z_at_300_k_w_per_m_k": [0.833, 0.917, 0.913], "by_temperature_w_per_m_k": {"100 K": 0.44, "150 K": 0.614, "200 K": 0.735, "250 K": 0.823, "300 K": 0.888, "400 K": 0.976, "500 K": 1.03, "600 K": 1.07}}, "dielectric_response": {"method": "Perturbation theory in r²SCAN+rVV10 by our DFT code, on a shifted 2×2×2 mesh, with the ions' part from the harmonic modes at Γ. One soft mode can dominate that part in a cell.", "known_error": "These weren't themselves checked against measurements. In 356 oxide cells both constants were a median 2% above those of a method in VASP, whose static constant erred by about 25% against measured oxides. That one was 1.6 to 1.8 times too high for five of nine films with much La or Zr, and only 0.4 to 0.6 of the four highest measured constants, those of Nb₂O₅, SrTa₂O₆, LaLuO₃ and a bismuth borate.", "electronic_dielectric_constant": 2.24, "static_dielectric_constant": 4.57, "mean_born_charges_e": {"Al": 2.78, "O": -1.6, "P": 3.52, "Si": 3.13}}, "run_times": ["r²SCAN+rVV10 relaxation, perturbation theory with a field and Allen–Feldman sums in our DFT code (97 atoms): 359 s on 16 vCPUs (AMD EPYC)."]}